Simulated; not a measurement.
{"material": "amorphous Hf₇₁Ti₂₉ oxide", "nominal_atomic_percent": {"Hf": 23.67, "O": 66.67, "Ti": 9.67}, "how_its_cells_were_made": "The learned potential PET-MAD-S 1.6 cooled 6 melts of about 102 atoms (starting temperature 4100 to 4400 K) at 90 to 97 K/ps, with its pressure corrected to DFT's, to 45% of their starting temperature, and then to 300 K in a few ps. VASP, in r²SCAN+rVV10 without spin, then relaxed each glass's atoms and volume at 0 K. Springs kept the hot anions from pairing. So fast a quench leaves more disorder than a real glass has, and the composition may really crystallise or unmix.", "cells": 6, "density": {"method": "The volume that VASP's r²SCAN+rVV10 gave after the learned potential's quench.", "known_error": "It was 4% from the measured density (root mean square) in 45 oxide glasses and dense films.", "g_per_cm3": 7.99}, "thermal_conductivity": {"method": "Calculated by the harmonic theory of Allen and Feldman, in r²SCAN+rVV10 without spin, by our plane-wave PAW DFT code. That relaxed each cell's atoms again at its volume, to 0.003 eV/Å, and found its force constants by perturbation theory, at 500 eV and Γ. They were interpolated to 4×4×4 wavevectors, with the long-ranged forces of the Born charges. A mode's diffusivity sums its couplings to the others by the heat flux, and we gave that sum's delta function a Gaussian's standard deviation of 1.1 to 1.2 meV, which is four spacings of the lower half of the modes. The modes have Bose–Einstein statistics, and the structure is frozen at every temperature. Anharmonicity, the long free paths of sound waves, any electrons' heat and a film's interfaces are left out.", "known_error": "It usually reads low, and it failed its check on films. For about 55 bulk oxide glasses at room temperature, it gave a median 0.8 of the measured value, and 0.65 to 1.1 for eight in ten. About a quarter of those were measured as diffusivities, which we multiplied by our own heat capacities. For 19 oxide and nitride films the median was 0.8 too, but that range was 0.5 to 1.6, and it predicted the changes between one laboratory's films no better than assuming none. In–Zn and In–Ga–Zn oxides read 0.45 to 0.75, and no oxide of Hf or Zr could be checked. Other temperatures are nearly unchecked, and the cold values can be much lower still, as Si₃N₄'s was at 100 K.", "numerical_tests": "In tests on three to fourteen oxide cells each, other k-points, a higher cutoff or HSE06 moved the value at 300 K by under 2%. Twice the atoms moved Al₂O₃'s by 2%, and SiO₂'s by −1 ± 8%. VASP's force constants, with our own sum, agreed within 3% in two cells.", "cautions": ["Some of these results are doubtful; see the notes after them."], "at_300_k_w_per_m_k": 0.863, "its_standard_error_over_the_cells": 0.02, "by_cell_at_300_k_w_per_m_k": {"1": 0.845, "2": 0.902, "3": 0.882, "4": 0.871, "5": 0.796, "6": 0.88}, "thermal_diffusivity_at_300_k_mm2_per_s": 0.334, "by_temperature_w_per_m_k": {"100 K": 0.397, "150 K": 0.564, "200 K": 0.694, "250 K": 0.792, "300 K": 0.863, "400 K": 0.953, "500 K": 1.0, "600 K": 1.03}, "notes_on_the_results": {"cautions": ["In cell 1, the Bragg reflections are near or over our limit for a glass, so there may be some crystalline order."]}}, "minimum_thermal_conductivity": {"method": "Cahill and Pohl's formula, for comparison, with the speeds of sound from Voigt's averages of VASP's r²SCAN+rVV10 elastic constants. For those a learned potential proposed how the ions follow a strain.", "known_error": "For about 75 oxides and nitrides, the value at 300 K was a median 1.0 times the measured one, and 0.7 to 1.6 for eight in ten. Such cells' Young's moduli average about a fifth under the measured ones, so the speeds are probably a tenth low.", "longitudinal_and_transverse_speeds_km_per_s": [4.92, 2.58], "at_300_k_w_per_m_k": 0.96, "at_high_temperature_w_per_m_k": 1.1}, "thermodynamics": {"method": "Our harmonic sums over the same r²SCAN+rVV10 modes of our DFT code, at constant volume.", "known_error": "They weren't checked against measurements. They leave out anharmonicity, expansion, the glass transition and the configurational entropy.", "heat_capacity_j_per_g_k": {"100 K": 0.13, "150 K": 0.198, "200 K": 0.252, "250 K": 0.293, "300 K": 0.323, "400 K": 0.362, "500 K": 0.385, "600 K": 0.398}, "vibrational_entropy_at_300_k_j_per_k_and_mole_of_atoms": 19.3, "zero_point_energy_mev_per_atom": 70.1}, "vibrations": {"method": "Our sums over the same harmonic r²SCAN+rVV10 modes and Allen–Feldman diffusivities of our DFT code, with the cells pooled. A participation ratio is 1 where all atoms share a mode's energy equally.", "known_error": "They weren't checked against measurements. In four cells of various glasses, VASP's wavenumbers agreed within about 5 cm⁻¹ (root mean square). So small a cell describes the lowest band poorly, and overstates a localised mode's participation ratio.", "columns": ["per cent of the modes", "their mean diffusivity in mm²/s", "per cent of the conductivity at 300 K", "their mean participation ratio at Γ", "per cent of the infrared intensity at Γ, by the Born charges of every cell"], "by_wavenumber_per_cm": {"0 to 50": [1.5, 0.831, 5.1, 0.18, 0.1], "50 to 100": [7.3, 0.476, 13.7, 0.21, 0.8], "100 to 150": [9.4, 0.371, 13.6, 0.25, 1.5], "150 to 200": [8.4, 0.327, 10.4, 0.32, 3.4], "200 to 250": [7.7, 0.269, 7.6, 0.37, 6.1], "250 to 300": [7.6, 0.283, 7.5, 0.38, 9.6], "300 to 350": [7.1, 0.294, 6.9, 0.38, 12.9], "350 to 400": [6.8, 0.305, 6.5, 0.37, 11.1], "400 to 450": [7.1, 0.315, 6.4, 0.36, 10.9], "450 to 500": [7.3, 0.31, 6.0, 0.35, 11.5], "500 to 550": [6.8, 0.288, 4.7, 0.32, 9.5], "550 to 600": [5.4, 0.295, 3.6, 0.3, 6.9], "600 to 650": [4.5, 0.3, 2.7, 0.28, 5.3], "650 to 700": [3.4, 0.307, 1.9, 0.28, 3.2], "700 to 750": [3.4, 0.313, 1.7, 0.28, 2.1], "750 to 800": [3.4, 0.252, 1.2, 0.23, 1.8], "800 to 850": [1.7, 0.145, 0.3, 0.13, 1.5], "850 to 900": [1.0, 0.162, 0.2, 0.06, 1.4], "900 to 950": [0.2, 0.108, 0.0, 0.04, 0.3]}}, "dielectric_response": {"method": "Perturbation theory in r²SCAN+rVV10 by our DFT code, on a shifted 2×2×2 mesh, with the ions' part from the harmonic modes at Γ. One soft mode can dominate that part in a cell, so these are medians over every cell.", "known_error": "These weren't themselves checked against measurements. In 356 oxide cells both constants were a median 2% above those of a method in VASP, whose static constant erred by about 25% against measured oxides. That one was 1.6 to 1.8 times too high for five of nine films with much La or Zr, and only 0.4 to 0.6 of the four highest measured constants, those of Nb₂O₅, SrTa₂O₆, LaLuO₃ and a bismuth borate.", "electronic_dielectric_constant": 4.67, "static_dielectric_constant": 21.3, "mean_born_charges_e": {"Hf": 5.13, "O": -2.51, "Ti": 4.79}}, "run_times": ["r²SCAN+rVV10 relaxation, perturbation theory with a field and Allen–Feldman sums in our DFT code, 6 runs (99 to 102 atoms): 725 to 1,155 s each on 16 vCPUs (AMD EPYC)."]}